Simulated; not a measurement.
{"formula": "Ti4RhIn3", "space_group": "P4/mmm", "property": "a calculation that gave no result", "of": {"calculation": "magnetocrystalline anisotropy", "settings": {"functional": "r2SCAN", "self-consistent": false}}, "method": {"name": "magnetocrystalline anisotropy, for the crystal as relaxed in r²SCAN", "program": "dft"}, "notes": ["The remaining notes are on the crystal's structure and ground state.", "r²SCAN can give a metal moments that are too large, or that the real one lacks, and can choose the wrong order."], "structure": {"cell": {"a": 2.947, "c": 16.579}, "sites": [["Ti", "2g", 0, 0, 0.1023], ["Ti", "2g", 0, 0, 0.3699], ["Rh", "1c", 0.5, 0.5, 0], ["In", "1d", 0.5, 0.5, 0.5], ["In", "2h", 0.5, 0.5, 0.238]], "relaxed_in": "r²SCAN", "starting_structure": "a calculated one from the Alexandria database"}, "ground_state": {"method": "r²SCAN", "program": "dft", "energy_above_hull_meV_per_atom": 33, "magnetic_order": "antiferromagnetic"}, "notes_on_the_results": {"notes": ["The anisotropy is not settled, since the spins' response to spin–orbit coupling could not be solved."]}, "run_times": {"this_calculation": ["r²SCAN single point with force-theorem magnetic anisotropy, stopped by an error (8 atoms, 507 k-points, spin-polarised): 82 s on 16 vCPUs (AMD EPYC)."]}}